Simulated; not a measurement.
{"formula": "CoSe2", "space_group": "Pa-3", "property": "sound speeds, the Debye temperature, and rough estimates of the thermal conductivity", "method": {"name": "Christoffel's equation for sound, starting from the crystal as relaxed in vdW-DF2", "program": "VASP 6.6.1", "run_in": "vdW-DF2", "by_quantity": ["Debye temperature, longitudinal speed of sound, transverse speed of sound: vdW-DF2, from the elastic constants"], "in_general": "The elastic constants, from strained cells in the ground state's own method, give the speeds and the Debye temperature. Cahill's model gives the conductivity of a glass, and Slack's formula a rough one for the crystal, with no scattering calculated and the anharmonicity guessed from Poisson's ratio. In our test on 51 measured crystals, with r²SCAN's elastic constants, Slack's was typically off by a factor of 2.6, either way. The ground state's own program gives the stresses. Our own scripts fit the elastic constants to them, and apply the published formulas.", "caveats": ["The ground state's runs didn't search the filling of the open d or f shell, so a state of lower energy, perhaps with a gap, may have been missed."]}, "structure": {"cell": {"a": 6.14}, "sites": [["Co", "4a", 0, 0, 0], ["Se", "8c", 0.38, 0.38, 0.38]], "relaxed_in": "vdW-DF2", "starting_structure": "a measured one from the Crystallography Open Database"}, "values": {"longitudinal_sound_speed_of_a_polycrystal_in_km/s": 4.33, "shear_sound_speed_of_a_polycrystal_in_km/s": 2.4, "Debye_mean_of_the_sound_speeds_in_km/s": 2.67, "highest_sound_speed_in_any_direction_in_km/s": 4.39, "lowest_sound_speed_in_any_direction_in_km/s": 2.28, "acoustic_impedance_of_a_polycrystal_in_MRayl": 27.0, "Debye_temperature_from_the_elastic_constants_in_K": 296, "least_lattice_thermal_conductivity_at_300_K_by_Cahill's_model_in_W/(m_K)": 0.66, "lattice_thermal_conductivity_at_300_K_by_Slack's_formula_in_W/(m_K)": null}, "notes_on_the_results": {"notes": ["Sound, from the elastic constants by VASP's vdW-DF2: in a polycrystal 4.33 km/s lengthwise and 2.40 in shear, from a bulk modulus of 69.2 GPa, a shear modulus of 35.7 GPa and a density of 6.22 g/cm³. Its acoustic impedance is 27.0 MRayl.", "The three waves' speeds in km/s are 4.25, 2.48 and 2.48 along a. Over all directions they range from 2.28 to 4.39.", "Debye temperature: 296 K, from a mean speed of 2.67 km/s, which is over the single crystal's directions and weights the slowest waves most.", "Cahill's model gives 0.66 W/(m K) at 300 K for the conductivity that its lattice would have as a glass, which is roughly the least that it could have.", "In vdW-DF2 it is a metal, whose electrons carry and scatter heat, so Slack's estimate is left out."]}, "run_times": {"this_calculation": ["The learned potential PET-OMat, finite-difference Hessian to precondition DFT's relaxation, 3 runs (12 atoms): 10 s each on 4 vCPUs (AMD EPYC), summing to 30 s.", "VASP, vdW-DF2 relaxation in a fixed cell for the elastic constants, 3 runs (12 atoms, 10×10×10 k-mesh, spin-polarised): from 8.6 min (2 steps) to 72 min (3 steps) on 16 vCPUs (Intel Xeon), summing to 2.4 h.", "Together these used 38 vCPU-hours."]}}